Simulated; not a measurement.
{"formula": "Te", "space_group": "P3_121", "property": "a dopant's or impurity's charge states, levels and formation energy", "of": {"defect": "As on Te's site"}, "series": ["Guests on Te's site in Te (P3_121)", "As on Te's site in different crystals"], "results": {"r²SCAN+rVV10": {"method": {"name": "r²SCAN+rVV10 supercell at one k-point, searched from several starting structures in PBEsol, corrected for its size, and set against HSE06's band edges, with the energies of the states that are stable or nearly so from a larger supercell of 117 atoms at four k-points", "program": "VASP 6.6.1 for the supercells and the alignment of the band edges, and our DFT code for the host's permittivities, gap in HSE06 and competing phases, with our own scripts for the search, the relaxations and the size correction", "known_error": "As it's run here, 23 levels of single acceptors were 0.20 eV from measured ones on average, or 48% of their mean depth, and mostly too deep. It gave no value for 1 more, which may be the harder ones. For impurities of all sorts it missed our pass mark in Ge, since it lacked over a fifth of the levels and it often mistook the change from one guest to another: 29 levels were 24% of the gap off on average, and mostly too high. The tests of the method as it's run here weren't blind: the calculation, and our rules for which values count, were refined after results on those cases had been seen, though nothing was fitted to them. With earlier builds and no larger supercell, a blind test missed our pass mark on 15 acceptors, whose depths were 0.20 eV from measured ones on average (75% of the mean depth), and mostly too large. Formation energies were checked only for 8 interstitial 3d metals in Si, and were 0.43 eV (16%) from measured ones on average, and mostly too low.", "formation_energies": "They are VASP's, all raised by 0.02 eV, which is our DFT code's difference from it on single points at a charge of −1, each with its own elements. That is because VASP's PAW files here are lighter."}, "values": {"host_band_gap_in_HSE06_eV": 0.61, "stable_charges": [0, -1], "transition_levels": [{"charges": "0/-1", "rests_on": "a hydrogen-like model with r²SCAN's band mass", "above_valence_band_eV": 0.0, "below_conduction_band_eV": 0.61, "kind": "shallow acceptor"}], "formation_energy_with_fermi_level_at_valence_band_top_eV": {"0": 0.7, "-1": 0.7}, "formation_energy_with_fermi_level_in_mid_gap_eV": 0.39, "growth_for_these_energies": {"favours_the_defect": "most", "chemical_potentials_from_elements_at_0_K_eV": {"As": -0.01, "Te": 0.0}, "in_equilibrium_with": ["solid As₂Te₃ from the Materials Project"]}}, "bader_charges": {"method": "Bader's partition of r²SCAN+rVV10's density in our DFT code, on VASP's structures and spins, in units of e. They are usually much smaller than formal charges.", "by_the_cell's_charge": {"−1": {"guest": -0.05, "atom_that_it_replaces": 0.02, "nearest_neighbours": [{"element": "Te", "count": 4, "mean_charge": -0.04, "in_the_perfect_crystal": -0.01}]}}}, "second_code": {"method": "Our DFT code repeated the stable states in r²SCAN+rVV10 as single points on VASP's structures and spins, with its own PAW files and its own energies of the elements. It then searched each for a lower electronic state, with the spin free and the atoms held. The structures, the band edges, any change in a larger supercell and any hydrogen-like estimate are taken from the first calculation, so those aren't checked.", "formation_energy_from_the_elements_in_mid_gap": {"VASP_eV": 0.35, "dft_eV": 0.38, "difference_as_percent": 7.0}, "search_by_charge": {"−1": "It found no state more than 0.05 eV lower."}}}, "HSE06": {"method": {"name": "HSE06 supercell at one k-point, with the atoms relaxed from where r²SCAN+rVV10 left them after a search in PBEsol, and corrected for its size, with r²SCAN+rVV10's changes of energy in a larger supercell of 117 atoms at four k-points", "program": "Our DFT code, after the semilocal runs in VASP 6.6.1, with our own scripts for the search, the relaxations and the size correction", "known_error": "As it's run here, 22 levels of single acceptors were 0.12 eV from measured ones on average, or 29% of their mean depth. It gave no value for 2 more, which may be the harder ones. For impurities of all sorts it missed our pass mark in Ge, since it lacked over a fifth of the levels and it often mistook the change from one guest to another: 30 levels were 24% of the gap off on average, and mostly too high. The tests of the method as it's run here weren't blind: the calculation, and our rules for which values count, were refined after results on those cases had been seen, though nothing was fitted to them."}, "values": {"host_band_gap_eV": 0.61, "stable_charges": [0, -1], "transition_levels": [{"charges": "0/-1", "rests_on": "a hydrogen-like model with r²SCAN's band mass", "above_valence_band_eV": 0.0, "below_conduction_band_eV": 0.61, "kind": "shallow acceptor"}]}}, "DD-RSH-CAM": {"method": {"name": "DD-RSH-CAM supercell at one k-point, with the atoms relaxed from where r²SCAN+rVV10 left them after a search in PBEsol, and corrected for its size, with r²SCAN+rVV10's changes of energy in a larger supercell of 117 atoms at four k-points", "program": "Our DFT code, after the semilocal runs in VASP 6.6.1, with our own scripts for the search, the relaxations and the size correction", "known_error": "As it's run here, 20 levels of single acceptors were 0.53 eV from measured ones on average, or 122% of their mean depth, and mostly too deep. We count that as a miss. It gave no value for 4 more, which may be the harder ones. For impurities of all sorts it missed our pass mark in Ge, since it lacked over a fifth of the levels and it often mistook the change from one guest to another: 30 levels were 23% of the gap off on average, and mostly too high. The tests of the method as it's run here weren't blind: the calculation, and our rules for which values count, were refined after results on those cases had been seen, though nothing was fitted to them."}, "values": {"host_band_gap_eV": 0.41, "stable_charges": [0, -1], "transition_levels": [{"charges": "0/-1", "rests_on": "a hydrogen-like model with r²SCAN's band mass", "above_valence_band_eV": 0.0, "below_conduction_band_eV": 0.41, "kind": "shallow acceptor"}]}}}, "agreement": "The functionals r²SCAN+rVV10, HSE06 and DD-RSH-CAM agree that this defect can turn negative (an acceptor level), and that it is stable at a charge of 0 and −1. A level counts here however deep it is, and needn't dope the crystal. The one level that can be compared is (0/−1): r²SCAN+rVV10, HSE06 and DD-RSH-CAM make it shallow by the same hydrogen-like model, and differ by under 1% of the gap. These results aren't independent: the hybrids start from r²SCAN+rVV10's structures and spins, or from each other's, and try no other charge, and r²SCAN+rVV10 takes HSE06's band edges.", "formation_energy_from_the_elements_in_mid_gap": {"about": "The guest comes from its element at 0 K, and any atom that it replaces returns to its own, so no compound limits their chemical potentials. The Fermi level is in the middle of HSE06's gap, and each method has its own lowest charge there. The elements have r²SCAN's structures and magnetic orders in each method, but for weak moments and moves worth under 0.05 eV, and any change that r²SCAN found in a larger supercell is added in each. Unless it's noted otherwise, the r²SCAN and rev-vdW-DF2 values are VASP's, shifted by our DFT code's difference from it on single points in r²SCAN. The HSE06 value comes from the same code and supercells as its levels, with no dispersion forces. The rev-vdW-DF2 value comes from single points in VASP on r²SCAN's structures and spins, at each charge within 0.5 eV of the lowest in r²SCAN. HSE06's and rev-vdW-DF2's formation energies haven't been checked against measurements.", "r²SCAN+rVV10": {"program": "VASP, shifted towards our DFT code", "charge": -1, "energy_eV": 0.38}, "HSE06": {"program": "our DFT code", "charge": -1, "energy_eV": 0.39, "by_charge_with_fermi_level_at_valence_band_top_eV": {"−1": 0.7}}, "rev-vdW-DF2": {"program": "VASP, shifted towards our DFT code", "charge": -1, "energy_eV": 0.35}, "agreement": {"on_the_sign": "they agree", "spread_eV": 0.04, "spread_as_percent_of_the_mean_size": 11}}, "explaining_quantities": {"about": "These are for the first supercell, and the charges that came out stable, except those whose energy is only an estimate. Each functional relaxes from the last one's structure, and stops once it's predicted to gain under 8 meV more (16 in r²SCAN, after its first step), so distances may be a few hundredths of an Å off its own minimum, or still the last one's. One k-point can split bonds that should be equal, by as much as 6% for a soft centre in a narrow gap, and so a splitting of that size doesn't show a real distortion. A guest's move off its site may be false too. Orbitals are Kohn–Sham ones at the supercell's one k-point, which misses the band edges, and count from that functional's own valence-band top with no correction for the cell's charge, so they aren't transition levels. The nearest atoms needn't all be bonded.", "host_band_edges_on_r²SCAN+rVV10's_structure_with_the_mean_potentials_aligned": {"r²SCAN+rVV10": {"valence_band_top_eV": 0.0, "conduction_band_bottom_eV": 0.29}, "HSE06": {"valence_band_top_eV": -0.22, "conduction_band_bottom_eV": 0.39}}, "host_static_permittivity_in_r²SCAN_principal_values": [36.9, 36.9, 52.2], "r²SCAN+rVV10": {"moments_and_shares": "within VASP's atomic spheres", "nearest_atoms_of_the_replaced_atom_Å": {"Te": [2.82, 2.87, 3.46, 3.48, 3.5, 3.5]}, "by_charge": {"-1": {"no_atom_moved_in_this_functional": true, "nearest_atoms_Å": {"Te": [2.64, 2.66, 3.18, 3.21, 3.45, 3.47]}, "guest_off_its_site_Å": 0.04, "largest_move_of_a_host_atom_Å": 0.27, "the_cell's_moment_μB": 0, "highest_filled_orbital": {"eV": -0.31, "percent_on_the_guest": 2}, "lowest_empty_orbital": {"eV": 0.65, "percent_on_the_guest": 1}}}}, "HSE06": {"moments_and_shares": "Hirshfeld's and Voronoi's, in our DFT code", "nearest_atoms_of_the_replaced_atom_Å": {"Te": [2.79, 2.83]}, "by_charge": {"-1": {"nearest_atoms_Å": {"Te": [2.63, 2.65, 3.19, 3.23]}, "guest_off_its_site_Å": 0.05, "largest_move_of_a_host_atom_Å": 0.29, "the_cell's_moment_μB": 0, "highest_filled_orbital": {"eV": -0.32, "percent_on_the_guest": 3}, "lowest_empty_orbital": {"eV": 1.13, "percent_on_the_guest": 2}}}}, "DD-RSH-CAM": {"moments_and_shares": "Hirshfeld's and Voronoi's, in our DFT code", "nearest_atoms_of_the_replaced_atom_Å": {"Te": [2.81, 2.86, 3.47, 3.49, 3.51, 3.51]}, "by_charge": {"-1": {"nearest_atoms_Å": {"Te": [2.65, 2.67, 3.18, 3.21, 3.47, 3.48]}, "guest_off_its_site_Å": 0.04, "largest_move_of_a_host_atom_Å": 0.28, "the_cell's_moment_μB": 0, "highest_filled_orbital": {"eV": -0.33, "percent_on_the_guest": 3}, "lowest_empty_orbital": {"eV": 0.83, "percent_on_the_guest": 2}}}}}, "structure": {"host": {"relaxed_in": "r²SCAN+rVV10", "relaxed_by": "our DFT code", "cell": {"a": 4.472, "c": 5.946}, "sites": [["Te", "3a", 0.2642, 0, "1/3"]], "starting_structure": "a measured one from the Crystallography Open Database"}, "defect_in_r²SCAN+rVV10": {"supercell_vectors_Å": [[-13.417, 0.0, 0.0], [-6.708, -11.619, 0.0], [-6.708, 3.873, 11.891]], "the_16_nearest_atoms_from_the_guest_by_charge_Å": {"-1": [["Te", -1.65, 0.97, 1.82], ["Te", -1.64, -1.01, -1.83], ["Te", 0.38, 2.56, -1.85], ["Te", 0.42, -2.62, 1.82], ["Te", 2.68, 1.03, 1.93], ["Te", 2.64, -1.09, -1.98], ["Te", 2.17, 3.78, 0.01], ["Te", 2.18, -3.8, -0.04], ["Te", 4.43, -0.01, -0.02], ["Te", -4.44, -0.02, -0.01], ["Te", -1.77, -1.09, 3.94], ["Te", -1.75, 1.02, -3.97], ["Te", -2.27, 3.88, 0.01], ["Te", -2.27, -3.9, -0.01], ["Te", 0.41, 2.74, 3.95], ["Te", 2.64, -1.07, 3.94]]}}}, "notes": {"on all the methods": ["Charges from +1 to −1 were calculated, in a supercell of 54 atoms whose images lie 13.4 Å apart. There, at one mean-value k-point, away from Γ, VASP relaxed 14 defect structures with PBEsol, and then, with r²SCAN+rVV10, the best at each charge that the defect held. A relaxation stops, often at its first step in the second functional, once it is predicted to gain under 4 meV more in the first or 8 meV in the second (16 after its first step), and that gain is counted. One that runs out of steps may have up to 50 meV left. The size correction (after Kumagai and Oba) uses a static permittivity of 37 to 52 by axis. Across a direct gap of only 0.37 eV that permittivity may be too large, and so the correction too small. It may also be unconverged. Of the structures in PBEsol, 4 began from random distortions, at a charge of −1. Where PBEsol left other forms near the best there, the lowest few were relaxed in r²SCAN+rVV10 too. That stage found no clearly lower state that is counted.", "Only the nearest neighbours are listed, so longer bonds may be left out.", "Every value leaves out spin–orbit coupling, which in r²SCAN+rVV10 narrows the host's gap by 0.18 eV (56%).", "The host was relaxed with its symmetry kept. On a coarser k-mesh that both codes took, VASP's gap with the supercell's PAW files differs from our DFT code's in HSE06 by −0.056 eV (−9.1%), and in DD-RSH-CAM by −0.037 eV (−9.0%). The conduction-band bottom is set by our DFT code's gap, so depths below it from VASP's cells would change by as much against VASP's own.", "DD-RSH-CAM's share of exact exchange comes from the electronic permittivity in r²SCAN, and wasn't made self-consistent. Fitted to the screening in the random-phase approximation on r²SCAN's bands, its inverse range is 1.17 Å⁻¹.", "Spin–orbit coupling closes the host's gap in r²SCAN, or nearly does, and may invert its bands, so that gap's change may understate how far the edges move.", "The search can still miss a lower structure. In 91 settled defects of a random sample, twelve further random starting structures at each charge that they held lowered the least energy at some Fermi level by over 0.1 eV in 11, in r²SCAN's first supercell. The median of those falls was 0.4 eV (17% of the gap), and the largest 1.9 eV. Counting unstable charges too, 27 of 424 states fell by over 0.1 eV. This record's values include no such further random structures.", "To scale any error here, 0.1 eV is 16% of this crystal's gap in HSE06. The tests and other runs of ours that the methods' notes cite mostly used earlier builds of the programs."], "on r²SCAN+rVV10": ["Aligned by the mean electrostatic potential, HSE06's valence-band top lies 0.22 eV below r²SCAN+rVV10's, and its conduction-band bottom 0.10 eV above r²SCAN+rVV10's, whose gap is 0.29 eV with the supercell's settings. Unless it is said below, a deep level stays put while those edges move, so its depth changes by that edge's shift.", "With r²SCAN+rVV10, VASP also relaxed the states that are stable or nearly so in a larger supercell, of 117 atoms whose images lie 17.2 Å apart, and corrected them likewise. That changed their energies by +0.07 eV at −1. In that cell they and the perfect crystal were last relaxed with four k-points in place of one, which by itself changed their energies by up to 0.01 eV. The results include those changes, while the structures are the first cell's. Any other charge takes the change of the nearest one that was repeated. Counting from the valence-band top, the first cell alone gave (0/−1) shallow, under 0.01 eV from the valence-band top by a hydrogen-like model.", "The level (0/−1) is shallow: no deeper state of its hole was found by a search that began in PBEsol, and a hydrogen-like model with a calculated band mass of 0.23 free-electron masses binds it by under 0.01 eV.", "At a charge of −1, it has 4 Te at 2.64 to 3.21 Å, where Te had 2 Te at 2.85 Å.", "The chemical potentials rest on energies at 0 K in r²SCAN+rVV10, by our DFT code, of the elements, the host and any competing phases, each relaxed within its symmetry and searched for lower magnetic states in small cells. Those phases were picked from lists of known and predicted crystals by earlier calculations and learned potentials' estimates, so one may have been missed. Unmeasured cells that seem to be only the host with a little of the guest weren't counted."], "on HSE06": ["Our DFT code then relaxed the perfect cell and two of the defect's structures in HSE06, on the same lattice but without dispersion forces. The perfect cell's atoms moved by up to 0.03 Å, which gained 0.22 eV, and the defect's structures were given the same moves beforehand. The valence-band top and the gap of 0.61 eV are HSE06's by our DFT code for the crystal's own cell, whose atoms were relaxed likewise, but on a k-mesh and with its symmetry kept. That hardly changed the gap.", "At each structure's end our DFT code searched for a lower electronic state, with the net spin free. The atoms were held in that search, so it can miss a state that is lower only once they have moved. For the states that count it found none more than 0.03 eV lower.", "With r²SCAN+rVV10, VASP also relaxed the states that are stable or nearly so in a larger supercell, of 117 atoms whose images lie 17.2 Å apart, and corrected them likewise. That changed their energies by +0.07 eV at −1. In that cell they and the perfect crystal were last relaxed with four k-points in place of one, which by itself changed their energies by up to 0.01 eV. HSE06 wasn't run in that cell, and its energies at those charges are given the same changes. Any other charge takes the change of the nearest one that was repeated.", "As the Fermi level rises through the gap, the defect's charge goes from 0 to −1. (0/−1) is shallow: no deeper state of its hole was found, and a hydrogen-like model with a calculated band mass of 0.23 free-electron masses binds it by under 0.01 eV. No positive state was found to be stable in the gap.", "Counting from the valence-band top, the study from r²SCAN+rVV10's energies, in the same gap, has (0/−1) shallow, under 0.01 eV from the valence-band top by a hydrogen-like model.", "At a charge of −1, it has 3 Te at 2.63 to 3.19 Å, where Te had 2 Te at 2.81 Å.", "In HSE06 some of the charge is in a band at a charge of 0, so that state is left out.", "The defect's own relaxation in HSE06 gained 0.02 eV at −1.", "These further numbers aren't settled. A state at a charge of 0 isn't counted, since some of the charge is in a band. If it is counted, then by HSE06's own states, at 0 and −1, (0/−1) lies 0.21 eV inside the valence band. The energy of so spread a hole depends on the cell. At its one k-point, the perfect crystal's highest filled level lies 0.34 eV below the valence-band top, and the hole gains up to 0.07 eV by exchange with itself.", "A shallow level's depth isn't the hybrid's own, since the model takes the mass and permittivity that the study in r²SCAN used."], "on DD-RSH-CAM": ["Our DFT code then relaxed the perfect cell and two of the defect's structures in DD-RSH-CAM, on the same lattice but without dispersion forces. The perfect cell's atoms moved by up to 0.01 Å, which gained 0.02 eV, and the defect's structures were given the same moves beforehand. The valence-band top and the gap of 0.41 eV are DD-RSH-CAM's by our DFT code for the crystal's own cell, whose atoms were relaxed likewise, but on a k-mesh and with its symmetry kept. That hardly changed the gap. DD-RSH-CAM's share of exact exchange falls from 100% at short range to 3% at long range, which is the inverse of the crystal's electronic permittivity, and is half way between at 0.4 Å.", "At each structure's end our DFT code searched for a lower electronic state, with the net spin free. The atoms were held in that search, so it can miss a state that is lower only once they have moved. For the states that count it found none more than 0.03 eV lower.", "With r²SCAN+rVV10, VASP also relaxed the states that are stable or nearly so in a larger supercell, of 117 atoms whose images lie 17.2 Å apart, and corrected them likewise. That changed their energies by +0.07 eV at −1. In that cell they and the perfect crystal were last relaxed with four k-points in place of one, which by itself changed their energies by up to 0.01 eV. DD-RSH-CAM wasn't run in that cell, and its energies at those charges are given the same changes. Any other charge takes the change of the nearest one that was repeated.", "As the Fermi level rises through the gap, the defect's charge goes from 0 to −1. (0/−1) is shallow: no deeper state of its hole was found, and a hydrogen-like model with a calculated band mass of 0.23 free-electron masses binds it by under 0.01 eV. No positive state was found to be stable in the gap.", "Counting from the valence-band top, the study from r²SCAN+rVV10's energies, in HSE06's gap of 0.6 eV, has (0/−1) shallow, under 0.01 eV from the valence-band top by a hydrogen-like model.", "At a charge of −1, it has 4 Te at 2.65 to 3.21 Å, where Te had 2 Te at 2.84 Å.", "In DD-RSH-CAM some of the charge is in a band at a charge of 0, so that state is left out.", "The defect's own relaxation in DD-RSH-CAM gained 0.01 eV at −1.", "These further numbers aren't settled. A state at a charge of 0 isn't counted, since some of the charge is in a band. If it is counted, then by DD-RSH-CAM's own states, at 0 and −1, (0/−1) lies 0.24 eV inside the valence band. The energy of so spread a hole depends on the cell. At its one k-point, the perfect crystal's highest filled level lies 0.34 eV below the valence-band top, and the hole gains up to 0.05 eV by exchange with itself.", "A shallow level's depth isn't the hybrid's own, since the model takes the mass and permittivity that the study in r²SCAN used."]}, "run_times": ["HSE06 single point, with a search for lower states, in our DFT code (54 atoms): 252 s on 8 vCPUs (AMD EPYC).", "HSE06 relaxation, with a search for lower states, in our DFT code, 3 runs (54 atoms): 160 to 2,109 s each on 8 vCPUs (AMD EPYC, Intel Xeon).", "HSE06 band edges of the host in our DFT code (3 atoms): 9 s on 16 vCPUs (AMD EPYC).", "HSE06 relaxation of the host's own cell in our DFT code (3 atoms): 12 s on 8 vCPUs (AMD EPYC).", "HSE06 band edges of the host in our DFT code (3 atoms): 63 s on 8 vCPUs (Intel Xeon).", "DD-RSH-CAM single point, with a search for lower states, in our DFT code (54 atoms): 243 s on 8 vCPUs (AMD EPYC).", "DD-RSH-CAM relaxation, with a search for lower states, in our DFT code, 3 runs (54 atoms): 185 to 467 s each on 8 vCPUs (AMD EPYC).", "DD-RSH-CAM band edges of the host in our DFT code (3 atoms): 8 s on 16 vCPUs (AMD EPYC).", "DD-RSH-CAM relaxation of the host's own cell in our DFT code (3 atoms): 31 s on 8 vCPUs (Intel Xeon).", "DD-RSH-CAM band edges of the host in our DFT code (3 atoms): 37 s on 8 vCPUs (AMD EPYC).", "HSE06 single point of a reference in our DFT code, 2 runs (2 to 3 atoms): 22 to 28 s each on 8 vCPUs (AMD EPYC).", "r²SCAN+rVV10 single point, with a search for lower states, in our DFT code, 2 runs (54 atoms): 118 to 136 s each on 8 vCPUs (Intel Xeon).", "r²SCAN+rVV10 single point of a reference in our DFT code, 2 runs (2 to 3 atoms): 8 to 12 s each on 8 vCPUs (AMD EPYC, Intel Xeon)."]}